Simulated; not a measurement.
{"formula": "EuHf(BO3)2", "space_group": "R-3", "property": "refractive index and optical absorption", "method": {"name": "r²SCAN by independent particles, moved to HSE06's gap, without excitons, local fields, phonons or spin–orbit coupling", "program": "dft", "known_error": "We have no test on magnets, and in our tests on 54 other crystals with direct gaps over 1.2 eV, it missed the refractive index measured below the gap by 3% on average."}, "notes": ["Spin–orbit coupling, which is left out, narrows the band gap by an estimated 0.27 eV, and may move the onsets by as much.", "The onsets share the error of HSE06's gap. In our tests on three rock-salt chalcogenides of divalent europium, HSE06's gap was 1 to 1.5 eV narrower than the measured one, and we have no test on its other compounds.", "Coordinates of k are in the reciprocal axes of the conventional cell.", "The remaining notes are on the crystal's structure and ground state.", "r²SCAN can make the volume of a compound of divalent Eu 5% too small.", "r²SCAN puts europium's filled 4f states too high, so the real gap may be much wider than r²SCAN's.", "With spin–orbit coupling a gap in r²SCAN is usually too narrow, so it needn't be nearer the real one than the gap without.", "r²SCAN can choose the wrong magnetic order, or give one to a crystal that really has none."], "caution": "Some of these results are doubtful; see the notes after them.", "structure": {"cell": {"a": 5.032, "c": 16.551}, "sites": [["Eu", "3a", 0, 0, 0], ["Hf", "3b", 0, 0, 0.5], ["B", "6c", 0, 0, 0.2398], ["O", "18f", 0.0363, 0.4263, 0.9077]], "relaxed_in": "r²SCAN", "starting_structure": "a calculated one from the Open Quantum Materials Database"}, "values": {"refractive_index_at_long_wavelengths": 1.79, "electronic_permittivity": 3.21, "refractive_index_at_589_nm": 1.83, "refractive_index_at_589_nm_by_polarisation": {"across c": 1.84, "along c": 1.8}, "birefringence_at_long_wavelengths": 0.045, "birefringence_at_589_nm": 0.039, "abbe_number": 25, "onset_of_direct_absorption_at_1_per_μm_eV": 3.39, "onset_above_band_gap_eV": 0.05, "onset_of_direct_absorption_at_10_per_μm_eV": 3.66, "direct_absorption_at_589_nm_per_μm": 0, "efficiency_of_an_ideal_solar_cell_0.5_μm_thick_by_direct_absorption_percent": 1.7}, "ground_state": {"method": "r²SCAN", "program": "dft", "energy_above_hull_meV_per_atom": 0, "magnetic_order": "ferromagnetic", "kind_of_order_is_decided_in_this_method": false}, "notes_on_the_results": {"notes": ["Every transition is moved up by 2.17 eV, which makes the least direct gap 3.37 eV, as in HSE06. The band gap in HSE06 is 3.34 eV, and without phonons nothing is absorbed between the two.", "The transition across r²SCAN's least direct gap, at the zone-boundary point k = (0, 0.5, 1), is weak: its Kane energy 2|p|²/m is 0.04 eV, as a mean over polarisations. That is summed over the 2 transitions within about 0.03 eV of the lowest. No transition at that point up to 3.0 eV higher has a mean Kane energy of 1 eV.", "The polarisations' onsets lie close together: their spread, from where one reaches 1 per μm to where all do, is 0.01 eV.", "Up to 10 eV, the mean ε₂, smoothed by 0.1 eV, has 5 peaks, of which the lowest in energy and the most prominent are 1.4 at 3.9 eV, 0.72 at 4.6 eV, 0.79 at 5.2 eV and 4.7 at 9.6 eV.", "The shift exceeds the gap that it corrects, so the strength of the absorption near the edge is uncertain. Where that absorption is strong, the index is uncertain too, even at long wavelengths. In a magnet one shift for all transitions is crude, and those within an ion's own shell, which colour many such crystals, are missing. r²SCAN misplaces the f levels of Eu, so the transitions from or to them are unreliable.", "The remaining notes are on the crystal's structure and ground state.", "The magnetic order is undecided, since the lowest states are too close to rank with confidence.", "The gap depends on the order: in r²SCAN and on the same k-points, another state, with opposed spins and no net moment, has a gap that is 0.06 eV wider."]}, "run_times": {"this_property": ["HSE06 single point with band energies (10 atoms, 4×4×4 k-mesh, bands at 1 k-point, spin-polarised): 27 s on 16 vCPUs (Intel Xeon).", "r²SCAN single point with independent-particle optics (10 atoms, 400 k-points, 91 bands, k·p interpolation between the k-points, spin-polarised): 32 s on 16 vCPUs (Intel Xeon).", "r²SCAN single point with independent-particle optics (10 atoms, 400 k-points, 1 k-point for the optics, 31 empty bands, spin-polarised): 30 s on 16 vCPUs (Intel Xeon).", "Together these used 24 vCPU-minutes."]}}